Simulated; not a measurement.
{"formula": "TaVP", "space_group": "P-62m", "property": "Bader charges", "method": {"name": "r²SCAN, with Bader's analysis of the density", "program": "our DFT code", "known_error": "In our tests on over 100 crystals, our DFT code's and VASP's mean charges of an element differed by 0.01 e in the median, and by about 0.3 e at most, in perchlorates, where our DFT code's match a calculation with all the electrons."}, "notes": ["A Bader charge is not an oxidation state: in a salt it's usually smaller, and in an alloy it also counts how the atoms share the space.", "Our own script averages the atoms' charges, and gives any maximum of the density on a bond between two like atoms of a non-metal or metalloid to those atoms.", "Electrons between the atoms, as in an electride, count as an atom's unless the density has a maximum there.", "The values leave out spin–orbit coupling."], "caution": "The crystal's structure or ground state is in some doubt; see the notes after the results.", "values": {"mean_charges_e": {"Ta": 1.0, "V": 0.77, "P": -1.78}, "mean_basin_volumes_Å3": {"Ta": 14.2, "V": 10.1, "P": 16.8}}, "structure": {"cell": {"a": 6.557, "c": 3.322}, "sites": [["Ta", "3f", 0.4054, 0, 0], ["V", "3g", 0.7469, 0, 0.5], ["P", "1a", 0, 0, 0], ["P", "2d", "1/3", "2/3", 0.5]], "relaxed_in": "r²SCAN", "starting_structure": "a calculated one from the Open Quantum Materials Database"}, "ground_state": {"method": "r²SCAN", "program": "our DFT code", "energy_above_hull_meV_per_atom": 22, "magnetic_order": "none"}, "notes_on_the_results": {"notes": ["The remaining notes are on the crystal's structure and ground state.", "The crystal lies 22 meV per atom above another structure of this formula, one from the Materials Project in space group Pnma."]}, "run_times": {"this_property": ["Our DFT code, r²SCAN single point with Bader charges (9 atoms, 960 k-points): 83 s on 4 vCPUs (Intel Xeon)."]}}